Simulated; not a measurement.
{"formula": "Rb2CuNiO4", "space_group": "Fdd2", "property": "magnetic ground state among collinear orders", "method": {"name": "r²SCAN+U (U = 3 eV on Cu and 2.4 eV on Ni)", "program": "dft", "known_error": "On oxides and halides with a U in our tests, it told rightly whether a magnet has a net moment or is an antiferromagnet in 158 of 184, missed measured ordered moments by 0.3 μB on average, and gave an order to 10 of 11 that really have none. Its competing phases and elements may have used any of our builds. Put on one zero, their energies agreed within 0.13 meV per atom in nine of ten, but about one magnetic run in fifty ended in another state."}, "notes": ["The moments are spins alone, and a site's is that within a sphere whose radius is about 0.4 of its atom's shortest bond.", "A label such as O2 counts that element's sites, in the structure's order.", "In our tests on oxides, the gap in r²SCAN with a U missed measured ones by 0.5 eV on average, and was about as often too wide as too narrow.", "With a U, an order of the d orbitals can distort a crystal far more than it really does."], "caution": "Some of these results are doubtful; see the notes after them.", "structure": {"cell": {"a": 5.368, "b": 13.42, "c": 18.744}, "sites": [["Rb", "8a", 0, 0, 0], ["Rb", "8a", 0, 0, 0.3354], ["Cu", "8a", 0, 0, 0.1672], ["Ni", "8a", 0, 0, 0.6658], ["O", "16b", 0.0048, 0.3394, 0.9209], ["O", "16b", 0.0045, 0.3425, 0.413]], "relaxed_in": "r²SCAN+U (U = 3 eV on Cu and 2.4 eV on Ni)", "starting_structure": "a calculated one from the Alexandria database"}, "values": {"magnetic_order": "antiferromagnetic", "kind_of_order_is_decided_in_this_method": true, "net_moment_μB_per_formula_unit": 0.0, "site_moments_μB": {"Ni": [0.87, -0.87], "O2": [0.05, -0.05], "O1": [0.07, -0.07]}, "list_of_orders": [{"order": "the ground state's order (spins opposed in all of the Ni–Ni pairs at 5.37 Å, 1/4 at 5.92 Å and half at 7.23 Å)", "energy_meV_per_magnetic_atom": -1.2}, {"order": "spins opposed in all of the Ni–Ni pairs at 5.37 Å, 3/4 at 5.92 Å and half at 7.23 Å", "energy_meV_per_magnetic_atom": -1.2}, {"order": "spins opposed in none of the Ni–Ni pairs at 5.37 Å, half at 5.92 Å and all at 7.23 Å", "energy_meV_per_magnetic_atom": 0.0}, {"order": "parallel spins", "energy_meV_per_magnetic_atom": 0}]}, "ground_state": {"method": "r²SCAN+U", "program": "dft", "energy_above_hull_meV_per_atom": 105}, "notes_on_the_results": {"notes": ["By their coarse meshes of k-points, the list's energies can be several meV off.", "The crystal's structure is within 0.1 Å of space group Fddd.", "The crystal's relaxation began in space group Fddd with 16 atoms in the primitive cell, and didn't keep that symmetry.", "Spins are opposed in all of the Ni–Ni pairs at 5.37 Å and in 1/4 at 5.92 Å. The spins form (1 1 −1) layers 1.2 to 3.6 Å apart, two up and two down.", "This is the lowest state found from 12 collinear starts. The list's distances and energies, per Ni, are from rougher runs with fewer k-points, on the structure relaxed from parallel spins. With the full k-points, and relaxed only where that promised a gain, this state lies 1.2 meV per Ni below parallel spins. Relaxing this order promised next to no gain, so its structure is the one to which the parallel start relaxed. The list leaves out further states, from 0.0 up.", "The electrons with a U may settle in several states, and this is the lowest that a search found in this cell. The orbitals with a U have less symmetry than the starting structure, and the atoms were free to follow. A run that starts from free atoms' orbitals, with high parallel spins, ends instead in another insulating state. That lies 13 meV per atom above the lowest state that a search of the orbitals finds, with both on a starting guess that a learned potential had relaxed and DFT hadn't."]}}